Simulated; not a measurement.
{"material": "amorphous Si₄O₅N₂", "nominal_atomic_percent": {"N": 18.18, "O": 45.45, "Si": 36.36}, "how_its_cells_were_made": "The learned potential PET-MAD-S 1.6 cooled 6 melts of about 99 atoms (starting temperature 4000 to 4500 K) at 88 to 99 K/ps, with its pressure corrected to DFT's, to 45% of their starting temperature, and then to 300 K in a few ps. VASP, in r²SCAN+rVV10 without spin, then relaxed each glass's atoms and volume at 0 K. Springs kept the hot anions from pairing. So fast a quench leaves more disorder than a real glass has, and the composition may really crystallise or unmix.", "cell": "Number 6 of 6. One cell's values scatter about the glass's.", "atoms_in_the_cell": {"N": 18, "O": 45, "Si": 36}, "structure": {"method": "A learned potential's quench, last relaxed in r²SCAN+rVV10 by our DFT code.", "cubic_cell_side_angstrom": 11.03, "positions_angstrom": {"N": [[7.97, 3.81, 0.78], [3.08, 8.91, 5.57], [7.66, 4.07, 3.84], [8.09, 4.46, 9.24], [10.0, 5.88, 10.67], [5.33, 2.63, 7.1], [2.24, 10.61, 7.65], [6.32, 5.95, 11.02], [0.98, 7.56, 9.63], [6.93, 7.37, 9.07], [9.45, 5.69, 5.39], [5.08, 3.0, 4.32], [6.78, 2.1, 2.06], [7.82, 3.79, 6.65], [5.65, 4.73, 8.36], [8.22, 7.89, 3.97], [5.01, 8.4, 0.17], [10.98, 1.24, 0.72]], "O": [[10.49, 0.08, 7.88], [3.91, 6.22, 1.23], [9.52, 8.08, 9.04], [1.43, 3.58, 10.78], [1.69, 4.09, 8.22], [1.26, 1.45, 9.37], [7.65, 8.46, 0.5], [3.98, 8.35, 2.79], [3.84, 10.39, 1.0], [10.39, 0.54, 3.8], [3.7, 3.12, 9.46], [10.87, 9.42, 0.48], [0.73, 7.13, 5.56], [2.2, 8.15, 0.91], [2.44, 6.64, 7.33], [9.79, 2.91, 5.1], [1.94, 10.94, 2.66], [9.19, 10.93, 10.15], [1.05, 2.21, 3.77], [2.64, 1.61, 0.67], [0.66, 4.48, 6.01], [5.1, 3.79, 0.85], [6.42, 10.75, 0.23], [3.36, 6.67, 4.78], [10.64, 6.13, 7.84], [5.61, 8.41, 4.71], [8.02, 9.96, 8.09], [4.44, 10.57, 9.47], [6.14, 0.87, 4.65], [6.13, 2.44, 10.0], [3.41, 8.31, 8.87], [8.36, 1.65, 8.34], [1.93, 10.02, 10.17], [1.43, 10.9, 5.18], [9.64, 2.83, 2.57], [5.68, 5.41, 2.82], [8.86, 10.66, 1.54], [5.87, 5.18, 5.55], [6.67, 9.74, 2.61], [8.21, 7.73, 6.74], [3.87, 0.65, 5.77], [2.94, 5.68, 9.72], [10.22, 3.38, 7.95], [4.3, 1.1, 2.69], [1.06, 1.91, 6.85]], "Si": [[8.57, 7.11, 5.33], [6.16, 4.17, 6.82], [2.43, 7.01, 8.91], [8.14, 8.33, 8.27], [1.2, 1.93, 10.96], [3.02, 9.89, 8.99], [5.96, 4.43, 4.09], [6.45, 2.91, 0.51], [8.69, 4.11, 5.21], [8.88, 4.74, 10.71], [6.75, 5.61, 9.32], [10.95, 5.89, 6.27], [6.47, 7.64, 10.74], [8.1, 3.22, 2.4], [2.43, 4.13, 9.63], [9.02, 0.16, 8.59], [6.87, 8.73, 3.8], [0.96, 0.72, 7.98], [7.49, 9.94, 1.17], [10.5, 6.81, 9.35], [3.11, 0.56, 1.75], [8.62, 3.25, 8.08], [1.01, 0.55, 3.81], [0.65, 3.41, 7.24], [1.16, 8.77, 10.86], [5.06, 1.76, 5.63], [10.11, 10.91, 0.48], [2.33, 7.35, 5.89], [10.44, 2.19, 3.8], [4.96, 10.1, 10.94], [3.74, 7.84, 1.25], [2.74, 10.53, 6.02], [5.15, 3.1, 8.81], [5.64, 1.7, 3.28], [5.25, 5.35, 1.23], [4.03, 8.11, 4.37]]}}, "density": {"method": "The volume that VASP's r²SCAN+rVV10 gave after the learned potential's quench.", "known_error": "It was 4% from the measured density (root mean square) in 45 oxide glasses and dense films.", "g_per_cm3": 2.45}, "thermal_conductivity": {"method": "Calculated by the harmonic theory of Allen and Feldman, in r²SCAN+rVV10 without spin, by our plane-wave PAW DFT code. That relaxed the cell's atoms again at its volume, to 0.003 eV/Å, and found its force constants by perturbation theory, at 500 eV and Γ. They were interpolated to 4×4×4 wavevectors, with the long-ranged forces of the Born charges. A mode's diffusivity sums its couplings to the others by the heat flux, and we gave that sum's delta function a Gaussian's standard deviation of 1.6 meV, which is four spacings of the lower half of the modes. The modes have Bose–Einstein statistics, and the structure is frozen at every temperature. Anharmonicity, the long free paths of sound waves, any electrons' heat and a film's interfaces are left out.", "known_error": "It usually reads low, and it failed its check on films. For about 55 bulk oxide glasses at room temperature, it gave a median 0.8 of the measured value, and 0.65 to 1.1 for eight in ten. About a quarter of those were measured as diffusivities, which we multiplied by our own heat capacities. For 19 oxide and nitride films the median was 0.8 too, but that range was 0.5 to 1.6, and it predicted the changes between one laboratory's films no better than assuming none. In–Zn and In–Ga–Zn oxides read 0.45 to 0.75, and no oxide of Hf or Zr could be checked. Other temperatures are nearly unchecked, and the cold values can be much lower still, as Si₃N₄'s was at 100 K.", "at_300_k_w_per_m_k": 0.934, "along_x_y_and_z_at_300_k_w_per_m_k": [0.945, 0.85, 1.01], "by_temperature_w_per_m_k": {"100 K": 0.401, "150 K": 0.598, "200 K": 0.742, "250 K": 0.851, "300 K": 0.934, "400 K": 1.05, "500 K": 1.12, "600 K": 1.17}}, "dielectric_response": {"method": "Perturbation theory in r²SCAN+rVV10 by our DFT code, on a shifted 2×2×2 mesh, with the ions' part from the harmonic modes at Γ. One soft mode can dominate that part in a cell.", "known_error": "These weren't themselves checked against measurements. In 356 oxide cells both constants were a median 2% above those of a method in VASP, whose static constant erred by about 25% against measured oxides. That one was 1.6 to 1.8 times too high for five of nine films with much La or Zr, and only 0.4 to 0.6 of the four highest measured constants, those of Nb₂O₅, SrTa₂O₆, LaLuO₃ and a bismuth borate.", "electronic_dielectric_constant": 2.62, "static_dielectric_constant": 4.81, "mean_born_charges_e": {"N": -2.01, "O": -1.7, "Si": 3.13}}, "run_times": ["r²SCAN+rVV10 relaxation, perturbation theory with a field and Allen–Feldman sums in our DFT code (99 atoms): 373 s on 16 vCPUs (AMD EPYC)."]}